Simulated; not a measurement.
{"formula": "Na2MgMnF6", "space_group": "P2_1/c", "property": "refractive index and optical absorption", "method": {"name": "r²SCAN+U by independent particles, moved to HSE06's gap, without excitons, local fields, phonons or spin–orbit coupling", "program": "dft", "known_error": "We have no test on magnets, and in our tests on 54 other crystals with direct gaps over 1.2 eV, it missed the refractive index measured below the gap by 3% on average."}, "notes": ["In a magnet one shift for all transitions is crude, and those within an ion's own shell, which colour many such crystals, are missing.", "The onsets share the error of HSE06's gap. We have no test on such salts of divalent manganese, and in our tests on ten ionic halides without moments, to which it gave 4 to 6 eV, HSE06 was 1.1 to 2.6 eV narrower than the measured band gap.", "The remaining notes are on the crystal's structure and ground state.", "In our tests on five chlorides and bromides, the gap in r²SCAN with a U was up to 1.5 eV too narrow. We have tested no fluoride, whose gap may be several eV too narrow.", "r²SCAN+U can choose the wrong magnetic order, or give one to a crystal that really has none."], "caution": "The crystal's structure or ground state is in some doubt; see the notes after the results.", "values": {"refractive_index_at_long_wavelengths": 1.4, "electronic_permittivity": 1.96, "refractive_index_at_589_nm": 1.41, "birefringence_at_long_wavelengths": 0.002, "birefringence_at_589_nm": 0.002, "abbe_number": 94, "onset_of_direct_absorption_at_1_per_μm_eV": 7.22, "onset_above_band_gap_eV": 1.91, "onset_of_direct_absorption_at_10_per_μm_eV": 9.03, "direct_absorption_at_589_nm_per_μm": 0, "efficiency_of_an_ideal_solar_cell_0.5_μm_thick_by_direct_absorption_percent": 0.0}, "structure": {"cell": {"a": 5.408, "b": 5.627, "c": 9.477, "beta": 124.69}, "sites": [["Na", "4e", 0.2333, 0.0584, 0.7505], ["Mg", "2a", 0, 0, 0], ["Mn", "2d", 0.5, 0, 0.5], ["F", "4e", 0.1251, 0.2075, 0.439], ["F", "4e", 0.2397, 0.6915, 0.4437], ["F", "4e", 0.3524, 0.0444, 0.2411]], "relaxed_in": "r²SCAN+U (U = 1.7 eV on Mn)", "starting_structure": "a calculated one from the Alexandria database"}, "ground_state": {"method": "r²SCAN+U", "program": "dft", "energy_above_hull_meV_per_atom": 4, "magnetic_order": "ferromagnetic", "kind_of_order_is_decided_in_this_method": false}, "notes_on_the_results": {"notes": ["Every transition is moved up by 1.16 eV, which makes the least direct gap 5.31 eV, as in HSE06. That is also its band gap.", "The transition across r²SCAN+U's least direct gap, at Γ, is forbidden or nearly so: its Kane energy 2|p|²/m is under 0.01 eV. No transition at that point up to 3.0 eV higher has a mean Kane energy of 1 eV.", "Direct absorption that is under 1 per μm, but can still matter in a thick piece, begins at the least direct gap of 5.31 eV.", "Some polarisation reaches 1 per μm at 7.15 eV, and at 7.30 eV all of them do, a spread of 0.15 eV. The first polarisation lies at 57° from a and the last along b, 90° apart.", "Up to 12 eV, the mean ε₂, smoothed by 0.1 eV, has peaks of 1.3 at 10.2 eV and 1.3 at 11.2 eV.", "The remaining notes are on the crystal's structure and ground state.", "The magnetic order is undecided, since the lowest states are too close to rank with confidence.", "The gap depends on the order: in r²SCAN+U and on the same k-points, another state, with opposed spins and no net moment, has a gap that is 0.24 eV wider."]}, "run_times": {"this_property": ["HSE06 single point with band energies (20 atoms, 24 k-points, bands at 5 k-points, spin-polarised): 39 s on 16 vCPUs (Intel Xeon).", "r²SCAN+U single point with independent-particle optics (20 atoms, 168 k-points, 84-point k-mesh for the optics, 155 bands, k·p interpolation between the k-points, spin-polarised): 64 s on 16 vCPUs (Intel Xeon).", "r²SCAN+U single point with independent-particle optics (20 atoms, 168 k-points, 1 k-point for the optics, 43 empty bands, spin-polarised): 60 s on 16 vCPUs (Intel Xeon).", "Together these used 43 vCPU-minutes."]}}